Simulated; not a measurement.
{"formula": "Mg3AgSn2", "space_group": "P4/mmm", "property": "plasma frequency and Fermi velocity", "method": {"name": "r²SCAN", "program": "The DFT code and BoltzTraP2 26.3.1", "known_error": "In our tests on 28 metals, its plasma frequencies missed the measured ones by 13% in the median and were mostly too high, most of all in the magnets Fe and FeSn, at 1.7 and 2.6 times the measured."}, "notes": ["BoltzTraP2 interpolated the bands from 6728 irreducible k-points. The sums over the Fermi surface are at 300 K, without spin–orbit coupling. The plasma frequency is Drude's, unscreened. All electrons are taken to have one mean free path λ, which isn't calculated. Correlations that make electrons heavier are left out."], "structure": {"cell": {"a": 3.298, "c": 11.981}, "sites": [["Mg", "1a", 0, 0, 0], ["Mg", "2g", 0, 0, 0.3616], ["Ag", "1d", 0.5, 0.5, 0.5], ["Sn", "2h", 0.5, 0.5, 0.1804]], "relaxed_in": "r²SCAN", "starting_structure": "a calculated one from the Alexandria database"}, "values": {"plasma_frequency_eV": 8.56, "rms_fermi_velocity_1e5_m_per_s": 12.3, "resistivity_times_mean_free_path_1e-16_ohm_m2": 8.82, "lowest_plasma_frequency_eV": 7.56, "highest_plasma_frequency_eV": 9.01, "resistivity_times_mean_free_path_along_best_axis_1e-16_ohm_m2": 8.36, "resistivity_times_mean_free_path_along_worst_axis_1e-16_ohm_m2": 9.91}, "ground_state": {"method": "r²SCAN", "program": "dft", "energy_above_hull_meV_per_atom": 108, "magnetic_order": "none"}, "notes_on_the_results": {"notes": ["The plasma frequency is 9.01 eV in the ab plane and 7.56 along c, with a root mean square of 8.56. On their own k-mesh, these sums have 0.40 states per eV and atom at the Fermi level.", "The resistivity times λ is 8.36 × 10⁻¹⁶ Ω m² in the ab plane and 9.91 along c, with a harmonic mean of 8.82."]}, "run_times": {"this_property": ["r²SCAN single point with band energies, 2 runs (6 atoms, 324 k-points): 13 s (bands at 72 k-points) and 15 s (bands at 164 k-points) on 4 vCPUs (AMD EPYC).", "r²SCAN single point with band energies, 11 runs (6 atoms, 324 k-points): from 6 s (bands at 320 k-points) to 24 s (bands at 2,242 k-points) on 16 vCPUs (AMD EPYC), summing to 2.5 min.", "BoltzTraP2, band interpolation and Boltzmann transport, 5 runs (6 atoms, 5 bands): from 12 s (72 irreducible k-points) to 69 s (2,520 irreducible k-points) on 4 vCPUs (AMD EPYC), summing to 2.2 min.", "BoltzTraP2, band interpolation and Boltzmann transport (6 atoms, 5 bands, 6,728 irreducible k-points): 4.9 min on 32 vCPUs (AMD EPYC).", "Together these used 3.5 vCPU-hours."]}}